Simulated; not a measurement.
{"formula": "La8Sc2In", "space_group": "C2/m", "property": "magnetic moments under pressure", "method": {"name": "r²SCAN, from cells of slightly less and more volume with the shape and atoms relaxed, at 0 K", "program": "dft", "known_error": "In our tests of r²SCAN on three strongly magnetic metals, the net moment's fall with pressure was within 12% of the measured one in two of them, but three times too small in YFe₂, and in 29 crystals whose d ln m/d ln V was 1 or more, another meta-GGA found no magnetic order in half, and typically differed by a factor of two in the rest."}, "caution": "The crystal's structure or ground state is in some doubt; see the notes after the results.", "values": {"log_moment_slope_with_log_volume": 3.75, "hydrostatic_bulk_modulus_GPa": 29.7}, "structure": {"cell": {"a": 18.505, "b": 5.058, "c": 8.182, "beta": 105.82}, "sites": [["La", "4i", 0.0949, 0, 0.4469], ["La", "4i", 0.1783, 0, 0.9088], ["La", "4i", 0.3607, 0, 0.8129], ["La", "4i", 0.4517, 0, 0.2674], ["Sc", "4i", 0.2719, 0, 0.3719], ["In", "2a", 0, 0, 0]], "relaxed_in": "r²SCAN", "starting_structure": "a calculated one from the Alexandria database"}, "ground_state": {"method": "r²SCAN", "program": "dft", "energy_above_hull_meV_per_atom": 55, "magnetic_order": "antiferromagnetic"}, "notes_on_the_results": {"notes": ["With 2% less and more volume (steps of 0.02 in ln V), and the shape and atoms relaxed, in the same magnetic order, the pressure changes by +0.61 and −0.58 GPa, which is a bulk modulus of 29.7 GPa. Each 1% of volume changes a by 0.33%, b by 0.34% and c by 0.33%, and the angles too.", "The integral of the spin density's size, which is 0.40 μB per atom, changes by −7.92% when squeezed and by +7.07% when stretched, so d ln m/d ln V is 3.75.", "The remaining notes are on the crystal's structure and ground state.", "DFT often gives a metal weak moments that the real one lacks, so this one's may not be real.", "In its magnetic order, a distortion shifts atoms by up to 0.01 Å, which is averaged out in the structure that is given."]}, "run_times": {"this_property": ["r²SCAN relaxation in a fixed cell, 9 runs (22 atoms, 144 k-points, spin-polarised): from 8.6 min to 23 min (both of those: 3 steps) on 16 vCPUs (Intel Xeon), summing to 2.1 h."]}}